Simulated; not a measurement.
{"material": "amorphous Si₀.₆Be₀.₄O₁.₆ on GaN", "family": "amorphous insulators on GaN and silicon carbide", "design": {"channel": "GaN", "host": "Si", "guest": "Be", "share": 0.4, "nitrogen": 0}, "what": "one periodic stack of amorphous Si₀.₆Be₀.₄O₁.₆ and GaN(0001), with two interfaces", "formula": "Be20Ga120H18N120O89Si30", "method": "Quenched from the melt with the learned potential PET-MAD, and partly relaxed in r²SCAN with the channel's inner planes held. The barriers use this stack's line-up, HSE06 edges for the channel, and dielectric-dependent PBE0 edges for the vibrating glass. The channel is two mirrored halves, whose backs are capped with hydrogen and face each other across a gap.", "check_against_measurements": {"summary": "Barriers for holes were compared with 18 photoemission values from three groups, mostly of simple oxides on GaN. A change of insulator within one group's values was 0.63 eV off, against 1.03 eV for predicting no change, but among the metal oxides alone it was hardly better than predicting no change. Barriers for electrons failed the same check (1.6 eV off, no better than no change), and oxynitrides, the interface's own dipole and the other properties are unchecked.", "properties": {"barrier for holes": {"bar": "missed, with an error in a change of 0.63 eV, where 0.5 was allowed and predicting no change gives 1.03", "least_change_taken_as_resolved": "0.65 eV"}}, "failed": {"barrier for electrons": "an error in a change of 1.63 eV, against a bar of 0.50 and 1.60 for predicting no change"}}, "known_limit": "Against 12 measured cases on GaN and SiC, ten of this method's conduction edges were within about 0.8 eV, as often high as low. MgO's was about 3 eV too low, and that of an oxide of Al and Ti 1.5 eV too high. So a change in the barrier for electrons between insulators was no better than predicting none.", "caveats": ["By our own rule, a cell is partly crystallised if its cations' strongest Bragg peak is over half a perfect crystal's. Glassy ones have 0.15 to 0.4 of it, and some lie between.", "The hybrid's gaps of these glasses can miss those of real films by about 2 eV either way. Silica's is 9.9 eV against a measured 8.9 (Afanas'ev and Stesmans, 2000), and MgO's barriers on GaN are 2.3 eV for holes and 0.1 for electrons, against a measured 1.2 and 2.8 (Supardan and colleagues, 2019)."], "against_photoemission": "This very pair wasn't compared. In the check's SiO₂ on GaN, the barrier for holes is within 0.1 eV of the median of 2 series of measurements (whose values span 1.2 eV). This design may miss by another amount.", "quench_ps": 13.8, "partly_crystallised": false, "strongest_bragg_peak_of_the_cations": 0.152, "barriers_ev": {"electrons": 4.511, "holes": 1.604}, "r2scan_gap_at_one_k_point_ev": 0.347, "largest_force_left_ev_angstrom": 0.076, "structure_from_learned_potential": {"lattice_angstrom": [[9.567, 5.524, 0.0], [-9.567, 5.524, 0.0], [0.0, 0.0, 47.377]], "sites_fractional": [["Ga", 0.0005, 0.5019, 0.5899], ["Ga", 0.1704, 0.8437, 0.5957], ["Ga", 0.006, 0.0091, 0.5917], ["Ga", 0.164, 0.3405, 0.5953], ["Ga", 0.3297, 0.667, 0.595], ["Ga", 0.3428, 0.172, 0.5934], ["Ga", 0.5002, 0.502, 0.5918], ["Ga", 0.6771, 0.8366, 0.5939], ["Ga", 0.5037, 0.0022, 0.5927], ["Ga", 0.6681, 0.3295, 0.5915], ["Ga", 0.8348, 0.6685, 0.5847], ["Ga", 0.8323, 0.1652, 0.5917], ["N", 0.1698, 0.6765, 0.5795], ["N", 0.3345, 0.0017, 0.5787], ["N", 0.1746, 0.1763, 0.5807], ["N", 0.3327, 0.5037, 0.5796], ["N", 0.5042, 0.831, 0.5821], ["N", 0.5059, 0.3396, 0.5783], ["N", 0.6684, 0.6694, 0.5778], ["N", 0.8364, 0.9986, 0.5782], ["N", 0.666, 0.165, 0.5766], ["N", 0.8317, 0.5, 0.578], ["N", 0.0022, 0.8373, 0.579], ["N", 0.9994, 0.3336, 0.5777], ["Ga", 0.1683, 0.6695, 0.5382], ["Ga", 0.3335, 0.0002, 0.538], ["Ga", 0.1691, 0.1697, 0.5385], ["Ga", 0.332, 0.5002, 0.5383], ["Ga", 0.5003, 0.8328, 0.5388], ["Ga", 0.5006, 0.3338, 0.5376], ["Ga", 0.6649, 0.667, 0.5365], ["Ga", 0.8333, 0.9997, 0.5374], ["Ga", 0.6664, 0.1659, 0.5368], ["Ga", 0.8326, 0.4978, 0.5363], ["Ga", 0.0031, 0.8359, 0.537], ["Ga", 0.0002, 0.3324, 0.5374], ["N", 0.0, 0.5, 0.5239], ["N", 0.1667, 0.8333, 0.5239], ["N", 0.0, 0.0, 0.5239], ["N", 0.1667, 0.3333, 0.5239], ["N", 0.3333, 0.6667, 0.5239], ["N", 0.3333, 0.1667, 0.5239], ["N", 0.5, 0.5, 0.5239], ["N", 0.6667, 0.8333, 0.5239], ["N", 0.5, 0.0, 0.5239], ["N", 0.6667, 0.3333, 0.5239], ["N", 0.8333, 0.6667, 0.5239], ["N", 0.8333, 0.1667, 0.5239], ["Ga", 0.0, 0.5, 0.4826], ["Ga", 0.1667, 0.8333, 0.4826], ["Ga", 0.0, 0.0, 0.4826], ["Ga", 0.1667, 0.3333, 0.4826], ["Ga", 0.3333, 0.6667, 0.4826], ["Ga", 0.3333, 0.1667, 0.4826], ["Ga", 0.5, 0.5, 0.4826], ["Ga", 0.6667, 0.8333, 0.4826], ["Ga", 0.5, 0.0, 0.4826], ["Ga", 0.6667, 0.3333, 0.4826], ["Ga", 0.8333, 0.6667, 0.4826], ["Ga", 0.8333, 0.1667, 0.4826], ["N", 0.1667, 0.6667, 0.4691], ["N", 0.3333, 1.0, 0.4691], ["N", 0.1667, 0.1667, 0.4691], ["N", 0.3333, 0.5, 0.4691], ["N", 0.5, 0.8333, 0.4691], ["N", 0.5, 0.3333, 0.4691], ["N", 0.6667, 0.6667, 0.4691], ["N", 0.8333, 1.0, 0.4691], ["N", 0.6667, 0.1667, 0.4691], ["N", 0.8333, 0.5, 0.4691], ["N", 0.0, 0.8333, 0.4691], ["N", 1.0, 0.3333, 0.4691], ["Ga", 0.1667, 0.6667, 0.4278], ["Ga", 0.3333, 1.0, 0.4278], ["Ga", 0.1667, 0.1667, 0.4278], ["Ga", 0.3333, 0.5, 0.4278], ["Ga", 0.5, 0.8333, 0.4278], ["Ga", 0.5, 0.3333, 0.4278], ["Ga", 0.6667, 0.6667, 0.4278], ["Ga", 0.8333, 1.0, 0.4278], ["Ga", 0.6667, 0.1667, 0.4278], ["Ga", 0.8333, 0.5, 0.4278], ["Ga", 0.0, 0.8333, 0.4278], ["Ga", 1.0, 0.3333, 0.4278], ["N", 0.0, 0.5, 0.4143], ["N", 0.1667, 0.8333, 0.4143], ["N", 0.0, 0.0, 0.4143], ["N", 0.1667, 0.3333, 0.4143], ["N", 0.3333, 0.6667, 0.4143], ["N", 0.3333, 0.1667, 0.4143], ["N", 0.5, 0.5, 0.4143], ["N", 0.6667, 0.8333, 0.4143], ["N", 0.5, 0.0, 0.4143], ["N", 0.6667, 0.3333, 0.4143], ["N", 0.8333, 0.6667, 0.4143], ["N", 0.8333, 0.1667, 0.4143], ["Ga", 0.0, 0.5, 0.3729], ["Ga", 0.1667, 0.8333, 0.3729], ["Ga", 0.0, 0.0, 0.3729], ["Ga", 0.1667, 0.3333, 0.3729], ["Ga", 0.3333, 0.6667, 0.3729], ["Ga", 0.3333, 0.1667, 0.3729], ["Ga", 0.5, 0.5, 0.3729], ["Ga", 0.6667, 0.8333, 0.3729], ["Ga", 0.5, 0.0, 0.3729], ["Ga", 0.6667, 0.3333, 0.3729], ["Ga", 0.8333, 0.6667, 0.3729], ["Ga", 0.8333, 0.1667, 0.3729], ["N", 0.1667, 0.6667, 0.3594], ["N", 0.3333, 1.0, 0.3594], ["N", 0.1667, 0.1667, 0.3594], ["N", 0.3333, 0.5, 0.3594], ["N", 0.5, 0.8333, 0.3594], ["N", 0.5, 0.3333, 0.3594], ["N", 0.6667, 0.6667, 0.3594], ["N", 0.8333, 1.0, 0.3594], ["N", 0.6667, 0.1667, 0.3594], ["N", 0.8333, 0.5, 0.3594], ["N", 0.0, 0.8333, 0.3594], ["N", 1.0, 0.3333, 0.3594], ["H", 0.3333, 1.0, 0.3379], ["H", 0.1667, 0.1667, 0.3379], ["H", 0.3333, 0.5, 0.3379], ["H", 0.5, 0.8333, 0.3379], ["H", 0.6667, 0.6667, 0.3379], ["H", 0.6667, 0.1667, 0.3379], ["H", 0.8333, 0.5, 0.3379], ["H", 0.0, 0.8333, 0.3379], ["H", 1.0, 0.3333, 0.3379], ["Ga", 0.9989, 0.4921, 0.0002], ["Ga", 0.1558, 0.8256, 0.0031], ["Ga", 0.9964, 0.9964, 0.0033], ["Ga", 0.1689, 0.3274, 0.0003], ["Ga", 0.3259, 0.6588, 0.9985], ["Ga", 0.3335, 0.1659, 0.9998], ["Ga", 0.5007, 0.5023, 0.0011], ["Ga", 0.6649, 0.8299, 1.0], ["Ga", 0.4976, 0.0013, 0.9992], ["Ga", 0.6733, 0.3269, 0.9993], ["Ga", 0.8281, 0.6639, 0.003], ["Ga", 0.8305, 0.1581, 0.0033], ["N", 0.1618, 0.6608, 0.0138], ["N", 0.327, 0.9953, 0.0127], ["N", 0.1673, 0.1614, 0.0144], ["N", 0.3313, 0.4973, 0.0137], ["N", 0.4947, 0.83, 0.0108], ["N", 0.5042, 0.3319, 0.0115], ["N", 0.6643, 0.6667, 0.0157], ["N", 0.8278, 0.9931, 0.0154], ["N", 0.6644, 0.1602, 0.015], ["N", 0.8353, 0.4988, 0.0133], ["N", 0.9938, 0.8295, 0.0163], ["N", 0.001, 0.328, 0.0137], ["Ga", 0.1662, 0.6653, 0.055], ["Ga", 0.3329, 0.9999, 0.0547], ["Ga", 0.1672, 0.1663, 0.0554], ["Ga", 0.3332, 0.5001, 0.0547], ["Ga", 0.4993, 0.8329, 0.0538], ["Ga", 0.5011, 0.3335, 0.0542], ["Ga", 0.6665, 0.6673, 0.0559], ["Ga", 0.8321, 0.9985, 0.0559], ["Ga", 0.666, 0.1659, 0.0554], ["Ga", 0.8339, 0.4998, 0.0549], ["Ga", 0.9991, 0.8329, 0.0564], ["Ga", 0.0008, 0.3331, 0.0551], ["N", 0.0, 0.5, 0.0683], ["N", 0.1667, 0.8333, 0.0683], ["N", 0.0, 0.0, 0.0683], ["N", 0.1667, 0.3333, 0.0683], ["N", 0.3333, 0.6667, 0.0683], ["N", 0.3333, 0.1667, 0.0683], ["N", 0.5, 0.5, 0.0683], ["N", 0.6667, 0.8333, 0.0683], ["N", 0.5, 0.0, 0.0683], ["N", 0.6667, 0.3333, 0.0683], ["N", 0.8333, 0.6667, 0.0683], ["N", 0.8333, 0.1667, 0.0683], ["Ga", 0.0, 0.5, 0.1096], ["Ga", 0.1667, 0.8333, 0.1096], ["Ga", 0.0, 0.0, 0.1096], ["Ga", 0.1667, 0.3333, 0.1096], ["Ga", 0.3333, 0.6667, 0.1096], ["Ga", 0.3333, 0.1667, 0.1096], ["Ga", 0.5, 0.5, 0.1096], ["Ga", 0.6667, 0.8333, 0.1096], ["Ga", 0.5, 0.0, 0.1096], ["Ga", 0.6667, 0.3333, 0.1096], ["Ga", 0.8333, 0.6667, 0.1096], ["Ga", 0.8333, 0.1667, 0.1096], ["N", 0.1667, 0.6667, 0.1232], ["N", 0.3333, 1.0, 0.1232], ["N", 0.1667, 0.1667, 0.1232], ["N", 0.3333, 0.5, 0.1232], ["N", 0.5, 0.8333, 0.1232], ["N", 0.5, 0.3333, 0.1232], ["N", 0.6667, 0.6667, 0.1232], ["N", 0.8333, 1.0, 0.1232], ["N", 0.6667, 0.1667, 0.1232], ["N", 0.8333, 0.5, 0.1232], ["N", 0.0, 0.8333, 0.1232], ["N", 1.0, 0.3333, 0.1232], ["Ga", 0.1667, 0.6667, 0.1645], ["Ga", 0.3333, 1.0, 0.1645], ["Ga", 0.1667, 0.1667, 0.1645], ["Ga", 0.3333, 0.5, 0.1645], ["Ga", 0.5, 0.8333, 0.1645], ["Ga", 0.5, 0.3333, 0.1645], ["Ga", 0.6667, 0.6667, 0.1645], ["Ga", 0.8333, 1.0, 0.1645], ["Ga", 0.6667, 0.1667, 0.1645], ["Ga", 0.8333, 0.5, 0.1645], ["Ga", 0.0, 0.8333, 0.1645], ["Ga", 1.0, 0.3333, 0.1645], ["N", 0.0, 0.5, 0.178], ["N", 0.1667, 0.8333, 0.178], ["N", 0.0, 0.0, 0.178], ["N", 0.1667, 0.3333, 0.178], ["N", 0.3333, 0.6667, 0.178], ["N", 0.3333, 0.1667, 0.178], ["N", 0.5, 0.5, 0.178], ["N", 0.6667, 0.8333, 0.178], ["N", 0.5, 0.0, 0.178], ["N", 0.6667, 0.3333, 0.178], ["N", 0.8333, 0.6667, 0.178], ["N", 0.8333, 0.1667, 0.178], ["Ga", 0.0, 0.5, 0.2193], ["Ga", 0.1667, 0.8333, 0.2193], ["Ga", 0.0, 0.0, 0.2193], ["Ga", 0.1667, 0.3333, 0.2193], ["Ga", 0.3333, 0.6667, 0.2193], ["Ga", 0.3333, 0.1667, 0.2193], ["Ga", 0.5, 0.5, 0.2193], ["Ga", 0.6667, 0.8333, 0.2193], ["Ga", 0.5, 0.0, 0.2193], ["Ga", 0.6667, 0.3333, 0.2193], ["Ga", 0.8333, 0.6667, 0.2193], ["Ga", 0.8333, 0.1667, 0.2193], ["N", 0.1667, 0.6667, 0.2328], ["N", 0.3333, 1.0, 0.2328], ["N", 0.1667, 0.1667, 0.2328], ["N", 0.3333, 0.5, 0.2328], ["N", 0.5, 0.8333, 0.2328], ["N", 0.5, 0.3333, 0.2328], ["N", 0.6667, 0.6667, 0.2328], ["N", 0.8333, 1.0, 0.2328], ["N", 0.6667, 0.1667, 0.2328], ["N", 0.8333, 0.5, 0.2328], ["N", 0.0, 0.8333, 0.2328], ["N", 1.0, 0.3333, 0.2328], ["H", 0.3333, 1.0, 0.2543], ["H", 0.1667, 0.1667, 0.2543], ["H", 0.3333, 0.5, 0.2543], ["H", 0.5, 0.8333, 0.2543], ["H", 0.6667, 0.6667, 0.2543], ["H", 0.6667, 0.1667, 0.2543], ["H", 0.8333, 0.5, 0.2543], ["H", 0.0, 0.8333, 0.2543], ["H", 1.0, 0.3333, 0.2543], ["Si", 0.6669, 0.6762, 0.9492], ["O", 0.9388, 0.3972, 0.7215], ["O", 0.2713, 0.634, 0.9616], ["O", 0.9989, 0.5096, 0.6277], ["Si", 0.115, 0.9578, 0.8524], ["Si", 0.1283, 0.5082, 0.6436], ["O", 0.298, 0.4317, 0.8669], ["O", 0.3907, 0.4662, 0.7643], ["Be", 0.9275, 0.5527, 0.7683], ["O", 0.6725, 0.6393, 0.9172], ["Be", 0.2881, 0.1491, 0.7011], ["O", 0.4317, 0.6565, 0.8997], ["Si", 0.3259, 0.4919, 0.8996], ["O", 0.5254, 0.1006, 0.8625], ["O", 0.4322, 0.0277, 0.766], ["O", 0.8837, 0.9999, 0.9174], ["O", 0.1991, 0.299, 0.8003], ["O", 0.7957, 0.0177, 0.7442], ["O", 0.1201, 0.8343, 0.7009], ["O", 0.4584, 0.1501, 0.91], ["Be", 0.7921, 0.9643, 0.889], ["Si", 0.27, 0.2614, 0.9391], ["Be", 0.0188, 0.263, 0.7981], ["Si", 0.4103, 0.0826, 0.94], ["O", 0.6342, 0.4792, 0.7239], ["O", 0.0892, 0.5117, 0.6766], ["O", 0.5895, 0.0086, 0.7117], ["O", 0.0149, 0.9821, 0.8753], ["O", 0.6511, 0.358, 0.8363], ["O", 0.6304, 0.2446, 0.7277], ["O", 0.8117, 0.6881, 0.9638], ["O", 0.2864, 0.9236, 0.9332], ["O", 0.1314, 0.5318, 0.8572], ["O", 0.5268, 0.8523, 0.8573], ["O", 0.6728, 0.2874, 0.6295], ["Si", 0.752, 0.5862, 0.7014], ["O", 0.0171, 0.8061, 0.8383], ["O", 0.7774, 0.5737, 0.8753], ["Si", 0.5742, 0.1904, 0.8315], ["O", 0.1793, 0.4608, 0.9156], ["Si", 0.6153, 0.0143, 0.8544], ["O", 0.3124, 0.2655, 0.7217], ["O", 0.4996, 0.709, 0.6664], ["O", 0.2472, 0.9825, 0.8708], ["O", 0.8359, 0.2872, 0.6729], ["O", 0.9577, 0.2697, 0.7685], ["Be", 0.144, 0.6789, 0.7815], ["O", 0.491, 0.0125, 0.6308], ["O", 0.9852, 0.3213, 0.8237], ["O", 0.5065, 0.0666, 0.9632], ["O", 0.7608, 0.6188, 0.8153], ["Si", 0.6425, 0.9219, 0.7321], ["O", 0.1527, 0.3836, 0.6323], ["O", 0.3431, 0.8224, 0.6811], ["O", 0.8453, 0.1449, 0.9638], ["O", 0.3655, 0.3878, 0.9181], ["O", 0.1689, 0.3911, 0.7364], ["Si", 0.0255, 0.9953, 0.9088], ["O", 0.4372, 0.1436, 0.8133], ["O", 0.809, 0.1357, 0.6283], ["O", 0.9837, 0.0869, 0.7901], ["O", 0.5183, 0.5365, 0.6291], ["Be", 0.395, 0.0722, 0.882], ["O", 0.7784, 0.4502, 0.7656], ["O", 0.7227, 0.8035, 0.6332], ["O", 0.1044, 0.6525, 0.9237], ["Si", 0.6945, 0.6522, 0.8825], ["O", 0.6718, 0.6147, 0.6752], ["Si", 0.1508, 0.5478, 0.9389], ["Be", 0.8458, 0.9943, 0.9507], ["Be", 0.5354, 0.7354, 0.8742], ["O", 0.34, 0.5434, 0.8203], ["Be", 0.9026, 0.1078, 0.7637], ["O", 0.1529, 0.0759, 0.829], ["O", 0.5296, 0.5573, 0.9644], ["O", 0.5455, 0.1808, 0.675], ["Be", 0.6322, 0.4738, 0.8178], ["Si", 0.1415, 0.1283, 0.798], ["O", 0.288, 0.803, 0.7354], ["Si", 0.1057, 0.9728, 0.6528], ["Si", 0.4048, 0.1426, 0.7794], ["O", 0.0627, 0.5362, 0.7652], ["O", 0.4727, 0.4294, 0.8169], ["O", 0.6631, 0.1093, 0.8252], ["O", 0.512, 0.2985, 0.7685], ["Si", 0.643, 0.3727, 0.7459], ["O", 0.9199, 0.5348, 0.8341], ["O", 0.5329, 0.8644, 0.7594], ["Si", 0.3882, 0.863, 0.763], ["Si", 0.1305, 0.8008, 0.9338], ["Be", 0.5063, 0.6776, 0.7002], ["O", 0.3987, 0.1955, 0.6302], ["O", 0.3488, 0.1809, 0.9575], ["Si", 0.9813, 0.4319, 0.8443], ["Be", 0.7873, 0.2407, 0.6438], ["Si", 0.9247, 0.4301, 0.6885], ["O", 0.6263, 0.7929, 0.7151], ["O", 0.4031, 0.5359, 0.7099], ["Be", 0.2387, 0.5013, 0.8459], ["O", 0.8469, 0.2673, 0.917], ["Be", 0.9548, 0.827, 0.9565], ["Be", 0.433, 0.4955, 0.8443], ["O", 0.0777, 0.7911, 0.9666], ["O", 0.2418, 0.1033, 0.7773], ["Si", 0.274, 0.8667, 0.7052], ["O", 0.7246, 0.8147, 0.8797], ["O", 0.0038, 0.6857, 0.7889], ["O", 0.8575, 0.7256, 0.7176], ["O", 0.2915, 0.7748, 0.789], ["Si", 0.9231, 0.6708, 0.8186], ["O", 0.0174, 0.8496, 0.9223], ["O", 0.0064, 0.0138, 0.6308], ["O", 0.849, 0.3546, 0.8669], ["O", 0.3666, 0.0453, 0.7106], ["O", 0.6919, 0.8356, 0.9593], ["Si", 0.3244, 0.4117, 0.731], ["Be", 0.3821, 0.7481, 0.6602], ["O", 0.201, 0.306, 0.9635], ["Si", 0.852, 0.2877, 0.9493], ["O", 0.1601, 0.8924, 0.6325], ["Be", 0.8705, 0.9012, 0.6468], ["Si", 0.0366, 0.3997, 0.7462], ["O", 0.7477, 0.3271, 0.9647], ["Be", 0.7849, 0.4585, 0.8577], ["O", 0.0089, 0.4362, 0.9591], ["O", 0.5564, 0.5976, 0.8626], ["O", 0.1615, 0.1291, 0.9204], ["Si", 0.5994, 0.6591, 0.6511], ["Si", 0.5167, 0.1629, 0.6416], ["Si", 0.5413, 0.1203, 0.706], ["Be", 0.8171, 0.234, 0.8869], ["O", 0.9643, 0.9687, 0.9653], ["O", 0.7507, 0.0733, 0.8767], ["O", 0.9523, 0.8676, 0.6692], ["O", 0.2806, 0.6558, 0.6346], ["O", 0.845, 0.5207, 0.6887], ["Be", 0.9771, 0.8134, 0.6985], ["O", 0.2041, 0.0907, 0.6742], ["Si", 0.3562, 0.4428, 0.7969]]}, "structure_after_r2scan": {"lattice_angstrom": [[9.567, 5.524, 0.0], [-9.567, 5.524, 0.0], [0.0, 0.0, 47.377]], "sites_fractional": [["Ga", 0.0008, 0.5011, 0.5897], ["Ga", 0.1694, 0.8424, 0.5954], ["Ga", 0.0051, 0.0076, 0.5916], ["Ga", 0.164, 0.3394, 0.5948], ["Ga", 0.3293, 0.6658, 0.5949], ["Ga", 0.3427, 0.1708, 0.5934], ["Ga", 0.4996, 0.502, 0.5916], ["Ga", 0.6767, 0.8362, 0.5939], ["Ga", 0.5028, 0.0008, 0.5923], ["Ga", 0.6678, 0.3279, 0.5917], ["Ga", 0.8344, 0.6678, 0.5851], ["Ga", 0.8317, 0.1638, 0.5912], ["N", 0.17, 0.6759, 0.5793], ["N", 0.3339, 0.0008, 0.5786], ["N", 0.1745, 0.1752, 0.5807], ["N", 0.332, 0.5029, 0.5793], ["N", 0.5035, 0.83, 0.5818], ["N", 0.5062, 0.3394, 0.5785], ["N", 0.6683, 0.6691, 0.5777], ["N", 0.8363, 0.9975, 0.5779], ["N", 0.6653, 0.164, 0.5765], ["N", 0.8313, 0.499, 0.5782], ["N", 0.0019, 0.8364, 0.5788], ["N", 0.999, 0.3326, 0.5775], ["Ga", 0.1686, 0.6697, 0.5382], ["Ga", 0.3333, 0.0001, 0.5381], ["Ga", 0.1691, 0.1695, 0.5386], ["Ga", 0.332, 0.5003, 0.5383], ["Ga", 0.5002, 0.8325, 0.5389], ["Ga", 0.5007, 0.3338, 0.5378], ["Ga", 0.6651, 0.6671, 0.5367], ["Ga", 0.8333, 0.9995, 0.5374], ["Ga", 0.6663, 0.1658, 0.5368], ["Ga", 0.8325, 0.4978, 0.5366], ["Ga", 0.0028, 0.8357, 0.5372], ["Ga", 0.0001, 0.3323, 0.5373], ["N", 0.0, 0.5, 0.5239], ["N", 0.1667, 0.8333, 0.5239], ["N", 0.0, 0.0, 0.5239], ["N", 0.1667, 0.3333, 0.5239], ["N", 0.3333, 0.6667, 0.5239], ["N", 0.3333, 0.1667, 0.5239], ["N", 0.5, 0.5, 0.5239], ["N", 0.6667, 0.8333, 0.5239], ["N", 0.5, 0.0, 0.5239], ["N", 0.6667, 0.3333, 0.5239], ["N", 0.8333, 0.6667, 0.5239], ["N", 0.8333, 0.1667, 0.5239], ["Ga", 0.0, 0.5, 0.4826], ["Ga", 0.1667, 0.8333, 0.4826], ["Ga", 0.0, 0.0, 0.4826], ["Ga", 0.1667, 0.3333, 0.4826], ["Ga", 0.3333, 0.6667, 0.4826], ["Ga", 0.3333, 0.1667, 0.4826], ["Ga", 0.5, 0.5, 0.4826], ["Ga", 0.6667, 0.8333, 0.4826], ["Ga", 0.5, 0.0, 0.4826], ["Ga", 0.6667, 0.3333, 0.4826], ["Ga", 0.8333, 0.6667, 0.4826], ["Ga", 0.8333, 0.1667, 0.4826], ["N", 0.1667, 0.6667, 0.4691], ["N", 0.3333, 1.0, 0.4691], ["N", 0.1667, 0.1667, 0.4691], ["N", 0.3333, 0.5, 0.4691], ["N", 0.5, 0.8333, 0.4691], ["N", 0.5, 0.3333, 0.4691], ["N", 0.6667, 0.6667, 0.4691], ["N", 0.8333, 1.0, 0.4691], ["N", 0.6667, 0.1667, 0.4691], ["N", 0.8333, 0.5, 0.4691], ["N", 0.0, 0.8333, 0.4691], ["N", 1.0, 0.3333, 0.4691], ["Ga", 0.1667, 0.6667, 0.4278], ["Ga", 0.3333, 1.0, 0.4278], ["Ga", 0.1667, 0.1667, 0.4278], ["Ga", 0.3333, 0.5, 0.4278], ["Ga", 0.5, 0.8333, 0.4278], ["Ga", 0.5, 0.3333, 0.4278], ["Ga", 0.6667, 0.6667, 0.4278], ["Ga", 0.8333, 1.0, 0.4278], ["Ga", 0.6667, 0.1667, 0.4278], ["Ga", 0.8333, 0.5, 0.4278], ["Ga", 0.0, 0.8333, 0.4278], ["Ga", 1.0, 0.3333, 0.4278], ["N", 0.0, 0.5, 0.4143], ["N", 0.1667, 0.8333, 0.4143], ["N", 0.0, 0.0, 0.4143], ["N", 0.1667, 0.3333, 0.4143], ["N", 0.3333, 0.6667, 0.4143], ["N", 0.3333, 0.1667, 0.4143], ["N", 0.5, 0.5, 0.4143], ["N", 0.6667, 0.8333, 0.4143], ["N", 0.5, 0.0, 0.4143], ["N", 0.6667, 0.3333, 0.4143], ["N", 0.8333, 0.6667, 0.4143], ["N", 0.8333, 0.1667, 0.4143], ["Ga", 0.0, 0.5, 0.3729], ["Ga", 0.1667, 0.8333, 0.3729], ["Ga", 0.0, 0.0, 0.3729], ["Ga", 0.1667, 0.3333, 0.3729], ["Ga", 0.3333, 0.6667, 0.3729], ["Ga", 0.3333, 0.1667, 0.3729], ["Ga", 0.5, 0.5, 0.3729], ["Ga", 0.6667, 0.8333, 0.3729], ["Ga", 0.5, 0.0, 0.3729], ["Ga", 0.6667, 0.3333, 0.3729], ["Ga", 0.8333, 0.6667, 0.3729], ["Ga", 0.8333, 0.1667, 0.3729], ["N", 0.1667, 0.6667, 0.3594], ["N", 0.3333, 1.0, 0.3594], ["N", 0.1667, 0.1667, 0.3594], ["N", 0.3333, 0.5, 0.3594], ["N", 0.5, 0.8333, 0.3594], ["N", 0.5, 0.3333, 0.3594], ["N", 0.6667, 0.6667, 0.3594], ["N", 0.8333, 1.0, 0.3594], ["N", 0.6667, 0.1667, 0.3594], ["N", 0.8333, 0.5, 0.3594], ["N", 0.0, 0.8333, 0.3594], ["N", 1.0, 0.3333, 0.3594], ["H", 0.3333, 1.0, 0.3379], ["H", 0.1667, 0.1667, 0.3379], ["H", 0.3333, 0.5, 0.3379], ["H", 0.5, 0.8333, 0.3379], ["H", 0.6667, 0.6667, 0.3379], ["H", 0.6667, 0.1667, 0.3379], ["H", 0.8333, 0.5, 0.3379], ["H", 0.0, 0.8333, 0.3379], ["H", 1.0, 0.3333, 0.3379], ["Ga", 0.9999, 0.4943, 0.9996], ["Ga", 0.1571, 0.8278, 0.0026], ["Ga", 0.9974, 0.9987, 0.0028], ["Ga", 0.1695, 0.3296, 0.9995], ["Ga", 0.327, 0.6614, 0.9979], ["Ga", 0.3341, 0.168, 0.9991], ["Ga", 0.502, 0.5044, 0.0004], ["Ga", 0.6658, 0.832, 0.9994], ["Ga", 0.4983, 0.0043, 0.9985], ["Ga", 0.6744, 0.3288, 0.9985], ["Ga", 0.829, 0.6658, 0.0024], ["Ga", 0.8316, 0.1606, 0.0026], ["N", 0.1626, 0.6627, 0.0135], ["N", 0.328, 0.9979, 0.0125], ["N", 0.1686, 0.164, 0.014], ["N", 0.3323, 0.4994, 0.0132], ["N", 0.4959, 0.8327, 0.0105], ["N", 0.5051, 0.3336, 0.0111], ["N", 0.6654, 0.6689, 0.0154], ["N", 0.8288, 0.9955, 0.0151], ["N", 0.6655, 0.1623, 0.0146], ["N", 0.8361, 0.5006, 0.013], ["N", 0.9947, 0.8314, 0.016], ["N", 0.002, 0.3302, 0.0134], ["Ga", 0.1661, 0.6655, 0.0548], ["Ga", 0.333, 0.0002, 0.0545], ["Ga", 0.1674, 0.1667, 0.0551], ["Ga", 0.3332, 0.5003, 0.0544], ["Ga", 0.4994, 0.8333, 0.0535], ["Ga", 0.5013, 0.3337, 0.0539], ["Ga", 0.6666, 0.6675, 0.0556], ["Ga", 0.8321, 0.9988, 0.0556], ["Ga", 0.6662, 0.1661, 0.0551], ["Ga", 0.834, 0.5001, 0.0546], ["Ga", 0.999, 0.833, 0.0561], ["Ga", 0.0009, 0.3333, 0.0548], ["N", 0.0, 0.5, 0.0683], ["N", 0.1667, 0.8333, 0.0683], ["N", 0.0, 0.0, 0.0683], ["N", 0.1667, 0.3333, 0.0683], ["N", 0.3333, 0.6667, 0.0683], ["N", 0.3333, 0.1667, 0.0683], ["N", 0.5, 0.5, 0.0683], ["N", 0.6667, 0.8333, 0.0683], ["N", 0.5, 0.0, 0.0683], ["N", 0.6667, 0.3333, 0.0683], ["N", 0.8333, 0.6667, 0.0683], ["N", 0.8333, 0.1667, 0.0683], ["Ga", 0.0, 0.5, 0.1096], ["Ga", 0.1667, 0.8333, 0.1096], ["Ga", 0.0, 0.0, 0.1096], ["Ga", 0.1667, 0.3333, 0.1096], ["Ga", 0.3333, 0.6667, 0.1096], ["Ga", 0.3333, 0.1667, 0.1096], ["Ga", 0.5, 0.5, 0.1096], ["Ga", 0.6667, 0.8333, 0.1096], ["Ga", 0.5, 0.0, 0.1096], ["Ga", 0.6667, 0.3333, 0.1096], ["Ga", 0.8333, 0.6667, 0.1096], ["Ga", 0.8333, 0.1667, 0.1096], ["N", 0.1667, 0.6667, 0.1232], ["N", 0.3333, 1.0, 0.1232], ["N", 0.1667, 0.1667, 0.1232], ["N", 0.3333, 0.5, 0.1232], ["N", 0.5, 0.8333, 0.1232], ["N", 0.5, 0.3333, 0.1232], ["N", 0.6667, 0.6667, 0.1232], ["N", 0.8333, 1.0, 0.1232], ["N", 0.6667, 0.1667, 0.1232], ["N", 0.8333, 0.5, 0.1232], ["N", 0.0, 0.8333, 0.1232], ["N", 1.0, 0.3333, 0.1232], ["Ga", 0.1667, 0.6667, 0.1645], ["Ga", 0.3333, 1.0, 0.1645], ["Ga", 0.1667, 0.1667, 0.1645], ["Ga", 0.3333, 0.5, 0.1645], ["Ga", 0.5, 0.8333, 0.1645], ["Ga", 0.5, 0.3333, 0.1645], ["Ga", 0.6667, 0.6667, 0.1645], ["Ga", 0.8333, 1.0, 0.1645], ["Ga", 0.6667, 0.1667, 0.1645], ["Ga", 0.8333, 0.5, 0.1645], ["Ga", 0.0, 0.8333, 0.1645], ["Ga", 1.0, 0.3333, 0.1645], ["N", 0.0, 0.5, 0.178], ["N", 0.1667, 0.8333, 0.178], ["N", 0.0, 0.0, 0.178], ["N", 0.1667, 0.3333, 0.178], ["N", 0.3333, 0.6667, 0.178], ["N", 0.3333, 0.1667, 0.178], ["N", 0.5, 0.5, 0.178], ["N", 0.6667, 0.8333, 0.178], ["N", 0.5, 0.0, 0.178], ["N", 0.6667, 0.3333, 0.178], ["N", 0.8333, 0.6667, 0.178], ["N", 0.8333, 0.1667, 0.178], ["Ga", 0.0, 0.5, 0.2193], ["Ga", 0.1667, 0.8333, 0.2193], ["Ga", 0.0, 0.0, 0.2193], ["Ga", 0.1667, 0.3333, 0.2193], ["Ga", 0.3333, 0.6667, 0.2193], ["Ga", 0.3333, 0.1667, 0.2193], ["Ga", 0.5, 0.5, 0.2193], ["Ga", 0.6667, 0.8333, 0.2193], ["Ga", 0.5, 0.0, 0.2193], ["Ga", 0.6667, 0.3333, 0.2193], ["Ga", 0.8333, 0.6667, 0.2193], ["Ga", 0.8333, 0.1667, 0.2193], ["N", 0.1667, 0.6667, 0.2328], ["N", 0.3333, 1.0, 0.2328], ["N", 0.1667, 0.1667, 0.2328], ["N", 0.3333, 0.5, 0.2328], ["N", 0.5, 0.8333, 0.2328], ["N", 0.5, 0.3333, 0.2328], ["N", 0.6667, 0.6667, 0.2328], ["N", 0.8333, 1.0, 0.2328], ["N", 0.6667, 0.1667, 0.2328], ["N", 0.8333, 0.5, 0.2328], ["N", 0.0, 0.8333, 0.2328], ["N", 1.0, 0.3333, 0.2328], ["H", 0.3333, 1.0, 0.2543], ["H", 0.1667, 0.1667, 0.2543], ["H", 0.3333, 0.5, 0.2543], ["H", 0.5, 0.8333, 0.2543], ["H", 0.6667, 0.6667, 0.2543], ["H", 0.6667, 0.1667, 0.2543], ["H", 0.8333, 0.5, 0.2543], ["H", 0.0, 0.8333, 0.2543], ["H", 1.0, 0.3333, 0.2543], ["Si", 0.6694, 0.6793, 0.9487], ["O", 0.9325, 0.3956, 0.7209], ["O", 0.2749, 0.6421, 0.9609], ["O", 1.0, 0.5093, 0.6274], ["Si", 0.1164, 0.9655, 0.8519], ["Si", 0.1283, 0.5067, 0.6435], ["O", 0.3011, 0.4431, 0.8661], ["O", 0.389, 0.4707, 0.763], ["Be", 0.9183, 0.5528, 0.7675], ["O", 0.6767, 0.6453, 0.9166], ["Be", 0.2829, 0.1451, 0.7013], ["O", 0.4368, 0.6643, 0.8994], ["Si", 0.3294, 0.5002, 0.8988], ["O", 0.5261, 0.1087, 0.8624], ["O", 0.4227, 0.0245, 0.7666], ["O", 0.8839, 0.0054, 0.9171], ["O", 0.2013, 0.307, 0.7994], ["O", 0.7906, 0.0142, 0.7453], ["O", 0.1171, 0.8323, 0.7006], ["O", 0.459, 0.1597, 0.9096], ["Be", 0.7911, 0.9718, 0.8889], ["Si", 0.269, 0.2661, 0.9382], ["Be", 0.0155, 0.2683, 0.7977], ["Si", 0.4104, 0.089, 0.9393], ["O", 0.6268, 0.4684, 0.7216], ["O", 0.0871, 0.5085, 0.6763], ["O", 0.5842, 0.001, 0.7123], ["O", 0.011, 0.9816, 0.8749], ["O", 0.6536, 0.367, 0.8359], ["O", 0.6278, 0.2387, 0.728], ["O", 0.8152, 0.6923, 0.9633], ["O", 0.2885, 0.9301, 0.9317], ["O", 0.1375, 0.5483, 0.8555], ["O", 0.5295, 0.8608, 0.8567], ["O", 0.6727, 0.2817, 0.6295], ["Si", 0.7478, 0.577, 0.7], ["O", 0.0229, 0.8172, 0.8361], ["O", 0.7838, 0.5855, 0.8744], ["Si", 0.5748, 0.1992, 0.8312], ["O", 0.1826, 0.4697, 0.9148], ["Si", 0.6168, 0.0231, 0.8541], ["O", 0.3033, 0.2616, 0.7216], ["O", 0.5008, 0.7128, 0.6669], ["O", 0.248, 0.9908, 0.8705], ["O", 0.8392, 0.2799, 0.6723], ["O", 0.9515, 0.271, 0.7682], ["Be", 0.1354, 0.6796, 0.78], ["O", 0.4898, 0.0084, 0.6304], ["O", 0.9892, 0.3335, 0.823], ["O", 0.5048, 0.0714, 0.9627], ["O", 0.7612, 0.6285, 0.8146], ["Si", 0.6364, 0.9164, 0.7337], ["O", 0.1518, 0.3826, 0.6315], ["O", 0.3381, 0.8206, 0.6809], ["O", 0.8471, 0.1488, 0.9631], ["O", 0.3654, 0.3924, 0.9172], ["O", 0.1633, 0.3925, 0.7358], ["Si", 0.0248, 0.9995, 0.9081], ["O", 0.4373, 0.151, 0.8132], ["O", 0.8064, 0.1285, 0.6275], ["O", 0.9819, 0.095, 0.791], ["O", 0.5129, 0.5421, 0.6286], ["Be", 0.3954, 0.0802, 0.8816], ["O", 0.7689, 0.4489, 0.7653], ["O", 0.7218, 0.8041, 0.6331], ["O", 0.1062, 0.6585, 0.9232], ["Si", 0.6971, 0.6598, 0.8819], ["O", 0.671, 0.6121, 0.6741], ["Si", 0.1539, 0.555, 0.9384], ["Be", 0.848, 0.9994, 0.9503], ["Be", 0.5407, 0.7456, 0.8738], ["O", 0.3444, 0.5527, 0.8192], ["Be", 0.8959, 0.1088, 0.7647], ["O", 0.1537, 0.0898, 0.83], ["O", 0.5329, 0.5582, 0.9638], ["O", 0.5459, 0.1728, 0.6751], ["Be", 0.6343, 0.4832, 0.8173], ["Si", 0.1402, 0.1365, 0.7986], ["O", 0.2853, 0.8007, 0.7355], ["Si", 0.103, 0.9695, 0.6529], ["Si", 0.398, 0.1419, 0.7794], ["O", 0.0543, 0.5369, 0.7642], ["O", 0.4751, 0.4371, 0.8158], ["O", 0.6632, 0.1175, 0.8248], ["O", 0.5012, 0.2946, 0.7668], ["Si", 0.6356, 0.3677, 0.7452], ["O", 0.9214, 0.544, 0.8328], ["O", 0.5273, 0.8639, 0.7609], ["Si", 0.3814, 0.8607, 0.7638], ["Si", 0.133, 0.8074, 0.9331], ["Be", 0.502, 0.6745, 0.7007], ["O", 0.401, 0.1937, 0.63], ["O", 0.3458, 0.1841, 0.9568], ["Si", 0.9867, 0.4453, 0.8434], ["Be", 0.7846, 0.2319, 0.6437], ["Si", 0.9219, 0.4247, 0.6876], ["O", 0.6187, 0.7855, 0.717], ["O", 0.3958, 0.5295, 0.708], ["Be", 0.2445, 0.5159, 0.8448], ["O", 0.8549, 0.2761, 0.9163], ["Be", 0.9579, 0.8322, 0.9563], ["Be", 0.4366, 0.5059, 0.8429], ["O", 0.0833, 0.8001, 0.966], ["O", 0.2346, 0.1021, 0.7781], ["Si", 0.2705, 0.8641, 0.7054], ["O", 0.7237, 0.8219, 0.8797], ["O", 0.9973, 0.6905, 0.7868], ["O", 0.8541, 0.7129, 0.7168], ["O", 0.2814, 0.7703, 0.7891], ["Si", 0.9234, 0.6799, 0.8171], ["O", 0.0182, 0.8549, 0.922], ["O", 0.0048, 0.0112, 0.6306], ["O", 0.8557, 0.3669, 0.8664], ["O", 0.3633, 0.0429, 0.7106], ["O", 0.6935, 0.8383, 0.959], ["Si", 0.3179, 0.4096, 0.7302], ["Be", 0.3798, 0.7463, 0.6606], ["O", 0.1992, 0.3105, 0.9625], ["Si", 0.8562, 0.2931, 0.9486], ["O", 0.1574, 0.8904, 0.6321], ["Be", 0.8687, 0.9025, 0.647], ["Si", 0.0303, 0.3999, 0.7457], ["O", 0.7502, 0.3306, 0.964], ["Be", 0.7889, 0.4692, 0.8567], ["O", 0.0127, 0.4422, 0.9587], ["O", 0.5605, 0.6053, 0.8616], ["O", 0.1612, 0.1349, 0.9191], ["Si", 0.5975, 0.6609, 0.6511], ["Si", 0.516, 0.1581, 0.6419], ["Si", 0.5378, 0.1138, 0.7065], ["Be", 0.8226, 0.2447, 0.886], ["O", 0.9662, 0.9732, 0.9648], ["O", 0.7532, 0.083, 0.8763], ["O", 0.9491, 0.8654, 0.6692], ["O", 0.281, 0.6546, 0.6345], ["O", 0.8377, 0.511, 0.6858], ["Be", 0.9725, 0.8067, 0.6981], ["O", 0.2036, 0.0892, 0.6738], ["Si", 0.3582, 0.4501, 0.7958]]}, "definitions": "The barrier for holes is the channel's valence edge less the insulator's, and that for electrons is the insulator's conduction edge less the channel's. By our own rule, the glass's valence edge passes over one filled level for every 20 anions, which in oxides usually puts it 0.2 to 0.7 eV under the highest, and with nitrogen can put it further. Its conduction edge passes over up to as many empty levels that are spread over fewer than ten atoms.", "run_times": ["r²SCAN and HSE06 on the channel's crystal (4 atoms): 11 s on 16 vCPUs (Intel Xeon).", "melt, quench and vibrations of the glass with PET-MAD, 6 runs (125 atoms): 1,884 to 1,982 s each on 4 vCPUs (AMD EPYC).", "r²SCAN relaxation of the glass in the DFT code, 6 runs (125 atoms): 118 to 364 s each on 16 vCPUs (AMD EPYC).", "levels of the glass in the DFT code, once with HSE06 and twice with dielectric-dependent PBE0, 6 runs (125 atoms): 246 to 397 s each on 16 vCPUs (AMD EPYC, Intel Xeon).", "melt and quench of the insulator on the channel with PET-MAD, 10 runs (307 atoms): 826 to 3,410 s each on 16 vCPUs (AMD EPYC, Intel Xeon).", "r²SCAN relaxation of the stack in the DFT code, 10 runs (397 atoms): 290 to 1,645 s each on 16 vCPUs (AMD EPYC, Intel Xeon)."]}